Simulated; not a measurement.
{"formula": "Cu2InS3", "space_group": "Fdd2", "property": "Bader charges", "method": {"name": "r²SCAN, with Bader's analysis of the density", "program": "our DFT code", "known_error": "In our tests on over 100 crystals, our DFT code's and VASP's mean charges of an element differed by 0.01 e in the median, and by about 0.3 e at most, in perchlorates, where our DFT code's match a calculation with all the electrons."}, "notes": ["Sites are numbered by element in the order of the structure's list, and are given only where an element's atoms differ by 0.05 e or more.", "A Bader charge is not an oxidation state: in a salt it's usually smaller, and in an alloy it also counts how the atoms share the space.", "Our own script averages the atoms' charges, and gives any maximum of the density on a bond between two like atoms of a non-metal or metalloid to those atoms.", "Electrons between the atoms, as in an electride, count as an atom's unless the density has a maximum there."], "values": {"mean_charges_e": {"Cu": 0.6, "In": 1.31, "S": -0.84}, "charges_of_unlike_sites_e": {"S1": -0.82, "S2": -0.89, "S3": -0.81}, "mean_basin_volumes_Å3": {"Cu": 13.5, "In": 18.3, "S": 24.5}}, "structure": {"cell": {"a": 7.653, "b": 22.876, "c": 10.855}, "sites": [["Cu", "8a", 0, 0, 0], ["Cu", "8a", 0, 0, 0.496], ["Cu", "16b", 0.0043, 0.1642, 0.4921], ["In", "16b", 0.0094, 0.3282, 0.4941], ["S", "16b", 0, 0.2413, 0.3603], ["S", "16b", 0.0121, 0.0799, 0.8706], ["S", "16b", 0.0207, 0.4181, 0.8775]], "relaxed_in": "r²SCAN", "starting_structure": "a calculated one from the Alexandria database"}, "ground_state": {"method": "r²SCAN", "program": "our DFT code", "energy_above_hull_meV_per_atom": 0, "magnetic_order": "none"}, "run_times": {"this_property": ["Our DFT code, r²SCAN single point with Bader charges (24 atoms, 189 k-points): 49 s on 16 vCPUs (AMD EPYC)."]}}